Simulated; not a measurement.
{"material": "amorphous Ge₃₄Ti₃₄Ta₃₂ oxide", "family": "optical oxide films and glasses", "design": {"base": "Ta", "second": "Ge", "second_percent": 34, "third": "Ti", "third_percent": 34, "fourth": null, "fourth_percent": 0}, "nominal_atomic_percent": {"Ge": 10.76, "O": 68.35, "Ta": 10.13, "Ti": 10.76}, "method": "One cell of this glass, which learned potentials quenched from the melt and DFT then relaxed. One cell's values scatter about the glass's. Springs kept the hot anions from pairing. So fast a quench leaves more disorder than a real glass has, and the composition may really crystallise or unmix. VASP then calculated the cells in r²SCAN+rVV10 at one k-point, without spin. A cell counts as relaxed if no force is over 0.15 eV/Å. A learned potential proposes how the ions follow a strain or a field, and directions in which it slides are pinned. That can leave one cell's modulus a fifth too high. The moduli are Voigt's averages, an upper bound. Neighbours are counted within 1.32 times the cation's usual distance to its three nearest anions, and their means are over the cations. The mean bond length averages each kind of bond's median. The formation energy is from the elements' crystals and molecules, whose runs had their own cutoff and k-meshes, with no correction. The electrons' responses are plain r²SCAN's. The spectrum is of independent electrons on a finer mesh, with the empty bands raised by HSE06's shift. Tauc's line is fitted where α is 30,000 to 200,000 per cm, and no gap is given where it ends well below the cells' lowest transitions. The index is at 633 nm, from ε∞ in a finite field, with that spectrum's dispersion.", "check_against_measurements": {"summary": "Against measurements on dense films and bulk glasses of oxides and oxynitrides, this method's mean error, and its root-mean-square error in a change, were: density 1% low and 5% (45 cases); Young's modulus 18% low and 21% (29 cases); index 1% high and 3% (34 cases); dielectric constant κ 3% low and 37% (76 cases); Tauc gap 13% low and 23% (31 cases, and 1 with no value). Over amorphous materials of all sorts, they were 1% high and 2% for 50 bond lengths, and 1% high and 13% for 53 coordination numbers. No formation energy or thermal conductivity was compared.", "properties": {"density": {"bar": "met", "least_change_taken_as_resolved": "12%"}, "Young's modulus": {"bar": "missed, with an error in a change of 21% (23% among films), against a bar of 11% and 64% for predicting no change", "least_change_taken_as_resolved": "26%"}, "refractive index": {"bar": "missed, with an error in a change of 4.1% among films, against a bar of 3.5% and 19% for predicting no change", "least_change_taken_as_resolved": "7%"}, "dielectric constant κ": {"bar": "missed, with an error in a change of 37% (45% among films), against a bar of 15% and 90% for predicting no change", "least_change_taken_as_resolved": "57%"}, "Tauc gap": {"bar": "missed, with an error in a change of 23%, against a bar of 9% and 39% for predicting no change", "least_change_taken_as_resolved": "26%"}, "mean bond length": {"bar": "missed, with an error in a change of 2.7% among films, against a bar of 2% and 22% for predicting no change", "least_change_taken_as_resolved": "4%"}, "mean coordination number": {"bar": "missed, with an error in a change of 13% (15% among films), against a bar of 10% and 69% for predicting no change", "least_change_taken_as_resolved": "17%"}}}, "atoms_in_the_cell": {"Ge": 11, "O": 69, "Ta": 10, "Ti": 11}, "density_g_per_cm3": 5.039, "youngs_modulus_gpa": 79.311, "mean_coordination": 5.094, "mean_bond_length_angstrom": 1.893, "formation_energy_ev_per_atom": -2.684, "static_dielectric_constant": 15.315, "refractive_index": 2.0, "tauc_gap_ev": 4.329, "bulk_modulus_gpa": 49.25, "shear_modulus_gpa": 32.198, "electronic_dielectric_constant": 3.836, "hse06_gap_between_levels_at_gamma_ev": 4.097, "failures": [], "structure_from_the_learned_potential": {"cubic_cell_side_angstrom": 11.271, "positions_angstrom": {"Ge": [[0.867, 9.036, 7.785], [0.425, 6.5, 4.318], [4.297, 3.108, 3.211], [8.967, 5.21, 3.792], [4.739, 0.563, 8.132], [7.844, 1.024, 7.858], [8.838, 2.173, 10.7], [6.431, 8.29, 8.668], [6.463, 0.869, 2.684], [1.792, 1.89, 1.6], [3.731, 2.945, 6.228]], "O": [[2.975, 5.494, 0.47], [10.582, 5.207, 4.65], [5.629, 5.407, 10.882], [8.545, 6.96, 3.996], [5.869, 8.103, 4.322], [6.542, 1.015, 0.931], [8.096, 0.774, 3.211], [6.502, 5.846, 5.452], [8.189, 10.204, 11.16], [10.058, 2.458, 3.991], [6.218, 0.824, 7.251], [5.524, 10.727, 3.125], [11.219, 6.085, 8.511], [7.578, 7.104, 9.258], [5.12, 0.807, 9.824], [1.12, 3.475, 1.327], [3.462, 10.191, 10.653], [11.042, 10.417, 10.771], [8.02, 5.88, 0.382], [3.89, 6.518, 5.469], [8.656, 9.164, 5.27], [3.86, 7.691, 2.598], [4.773, 4.811, 2.892], [3.002, 7.709, 10.826], [6.371, 8.323, 6.951], [9.487, 1.711, 0.986], [10.478, 8.559, 8.008], [3.388, 5.749, 8.688], [1.623, 6.481, 3.056], [0.646, 1.063, 2.59], [8.247, 2.566, 7.045], [1.612, 9.125, 1.242], [4.883, 7.775, 9.305], [1.567, 9.765, 9.238], [1.368, 3.982, 9.674], [0.681, 6.526, 0.636], [10.093, 2.537, 9.552], [9.804, 7.696, 10.472], [3.482, 2.233, 1.929], [7.704, 9.189, 2.645], [0.569, 10.145, 6.496], [2.315, 7.98, 7.73], [1.157, 6.529, 5.919], [11.008, 8.106, 4.128], [8.793, 10.919, 7.425], [10.614, 4.768, 10.923], [5.841, 2.33, 3.376], [3.567, 1.661, 7.385], [10.935, 3.685, 7.072], [9.935, 5.282, 2.264], [7.579, 4.619, 2.762], [4.072, 10.228, 7.971], [1.83, 0.903, 0.162], [9.826, 7.945, 1.698], [2.699, 4.273, 6.681], [10.154, 10.804, 4.236], [3.244, 2.705, 4.561], [7.653, 3.481, 10.709], [6.58, 9.908, 9.199], [7.852, 1.035, 9.688], [8.428, 4.155, 5.204], [9.051, 5.056, 8.981], [5.414, 3.386, 5.994], [6.491, 4.69, 8.155], [10.409, 1.2, 6.217], [10.011, 10.327, 1.983], [8.712, 6.842, 6.88], [5.715, 9.611, 0.694], [6.156, 6.914, 2.171]], "Ta": [[9.749, 9.394, 0.264], [9.903, 6.221, 0.695], [7.302, 5.119, 9.789], [9.496, 9.025, 3.463], [9.967, 1.041, 2.777], [2.281, 7.38, 1.415], [7.54, 7.579, 5.643], [2.721, 6.16, 6.844], [10.906, 4.169, 8.886], [6.361, 10.958, 10.831]], "Ti": [[10.113, 10.709, 6.132], [3.416, 9.112, 9.256], [4.001, 6.229, 10.262], [9.667, 7.019, 8.537], [6.882, 4.295, 6.357], [1.662, 10.433, 11.1], [4.845, 6.689, 3.822], [9.831, 2.865, 5.853], [6.479, 5.33, 1.586], [1.267, 4.711, 0.083], [5.968, 9.06, 2.504]]}}, "structure_relaxed_by_dft": {"cubic_cell_side_angstrom": 11.179, "positions_angstrom": {"Ge": [[0.889, 8.985, 7.686], [0.441, 6.439, 4.266], [4.266, 3.086, 3.215], [8.929, 5.122, 3.734], [4.65, 0.561, 8.029], [7.737, 0.997, 7.776], [8.768, 2.12, 10.603], [6.405, 8.239, 8.593], [6.397, 0.854, 2.727], [1.804, 1.878, 1.627], [3.551, 2.926, 6.186]], "O": [[3.005, 5.472, 0.526], [10.518, 5.143, 4.646], [5.616, 5.347, 10.797], [8.481, 6.882, 3.93], [5.815, 8.048, 4.332], [6.431, 1.028, 0.966], [8.031, 0.751, 3.248], [6.395, 5.789, 5.312], [8.052, 10.121, 11.061], [9.988, 2.506, 3.93], [6.123, 0.794, 7.123], [5.419, 10.634, 3.145], [0.05, 6.005, 8.415], [7.574, 7.073, 9.186], [5.035, 0.88, 9.71], [1.143, 3.487, 1.439], [3.45, 10.169, 10.553], [10.925, 10.427, 10.639], [7.996, 5.839, 0.35], [3.823, 6.381, 5.456], [8.624, 9.075, 5.25], [3.912, 7.686, 2.586], [4.759, 4.776, 2.876], [3.031, 7.668, 10.76], [6.336, 8.254, 6.879], [9.41, 1.7, 0.991], [10.394, 8.482, 7.79], [3.34, 5.658, 8.647], [1.702, 6.391, 3.06], [0.676, 1.002, 2.6], [8.133, 2.554, 6.992], [1.62, 9.091, 1.23], [4.867, 7.685, 9.218], [1.538, 9.662, 9.191], [1.429, 3.881, 9.653], [0.717, 6.496, 0.636], [10.032, 2.461, 9.457], [9.817, 7.65, 10.314], [3.513, 2.193, 1.903], [7.595, 9.123, 2.655], [0.622, 10.135, 6.426], [2.324, 7.916, 7.709], [1.104, 6.611, 5.887], [10.941, 8.035, 3.991], [8.705, 10.786, 7.405], [10.578, 4.7, 10.828], [5.793, 2.299, 3.484], [3.42, 1.615, 7.312], [10.878, 3.602, 7.013], [9.948, 5.267, 2.243], [7.577, 4.502, 2.677], [4.004, 10.123, 7.856], [1.814, 0.97, 0.135], [9.7, 7.906, 1.621], [2.475, 4.21, 6.672], [10.089, 10.705, 4.191], [3.101, 2.757, 4.496], [7.599, 3.442, 10.607], [6.455, 9.869, 9.112], [7.736, 1.016, 9.61], [8.327, 4.114, 5.156], [9.039, 4.997, 8.895], [5.235, 3.406, 6.002], [6.453, 4.723, 8.046], [10.245, 1.163, 6.136], [9.917, 10.257, 1.928], [8.648, 6.707, 6.798], [5.611, 9.519, 0.7], [6.172, 6.84, 2.182]], "Ta": [[9.652, 9.353, 0.197], [9.868, 6.188, 0.663], [7.286, 5.089, 9.697], [9.402, 8.96, 3.389], [9.896, 1.034, 2.774], [2.326, 7.349, 1.436], [7.49, 7.497, 5.565], [2.622, 6.094, 6.832], [10.888, 4.082, 8.827], [6.222, 10.903, 10.753]], "Ti": [[10.013, 10.564, 6.098], [3.4, 9.038, 9.183], [4.0, 6.167, 10.192], [9.647, 6.927, 8.419], [6.769, 4.239, 6.281], [1.641, 10.398, 11.007], [4.846, 6.594, 3.888], [9.733, 2.847, 5.8], [6.435, 5.269, 1.571], [1.303, 4.664, 0.13], [5.834, 8.98, 2.489]]}}, "run_times": ["melt and quench on the learned potential PET-MAD-S 1.6 (with VASP's single points, to correct its pressure), 6 runs (98 to 101 atoms): 8,065 to 34,703 s each on 4 vCPUs (AMD EPYC, Intel Xeon).", "r²SCAN+rVV10 relaxation in VASP, 6 runs (98 to 101 atoms): 588 to 3,492 s each on 16 vCPUs (AMD EPYC, Intel Xeon).", "r²SCAN response to a field in VASP, 4 runs (101 atoms): 2,905 to 4,115 s each on 16 vCPUs (AMD EPYC).", "r²SCAN+rVV10 force constants in VASP, 4 runs (101 atoms): 1,153 to 1,475 s each on 16 vCPUs (AMD EPYC, Intel Xeon).", "r²SCAN+rVV10 elastic constants in VASP, 5 runs (98 to 101 atoms): 2,024 to 2,938 s each on 16 vCPUs (AMD EPYC, Intel Xeon).", "HSE06 levels in VASP, 4 runs (101 atoms): 378 to 484 s each on 16 vCPUs (AMD EPYC, Intel Xeon).", "r²SCAN optical spectrum in VASP, 4 runs (101 atoms): 697 to 969 s each on 16 vCPUs (AMD EPYC, Intel Xeon).", "r²SCAN response to a field in VASP (again, by damped steps, as the Born charges had missed their sum rule), 2 runs (101 atoms): 2,538 to 3,798 s each on 16 vCPUs (AMD EPYC, Intel Xeon).", "r²SCAN+rVV10 elastic constants in VASP, with no result: 1,837 s on 16 vCPUs (Intel Xeon)."]}